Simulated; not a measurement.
{"formula": "Y8MgS4", "space_group": "I4/m", "property": "Bader charges", "method": {"name": "r²SCAN+rVV10, with Bader's analysis of the density", "program": "our DFT code", "known_error": "In our tests on over 100 crystals, our DFT code's and VASP's mean charges of an element differed by 0.01 e in the median, and by about 0.3 e at most, in perchlorates, where our DFT code's match a calculation with all the electrons."}, "notes": ["Sites are numbered by element in the order of the structure's list, and are given only where an element's atoms differ by 0.05 e or more.", "A Bader charge is not an oxidation state: in a salt it's usually smaller, and in an alloy it also counts how the atoms share the space.", "Our own script averages the atoms' charges, and gives any maximum of the density on a bond between two like atoms of a non-metal or metalloid to those atoms.", "Electrons between the atoms, as in an electride, count as an atom's unless the density has a maximum there."], "values": {"mean_charges_e": {"Y": 1.05, "Mg": -1.29, "S": -1.78}, "charges_of_unlike_sites_e": {"Y1": 0.98, "Y2": 1.12}, "mean_basin_volumes_Å3": {"Y": 23.7, "Mg": 38.1, "S": 26.3}}, "structure": {"cell": {"a": 13.128, "c": 3.866}, "sites": [["Y", "8h", 0.0449, 0.3408, 0], ["Y", "8h", 0.3337, 0.3704, 0], ["Mg", "2a", 0, 0, 0], ["S", "8h", 0.1579, 0.689, 0]], "relaxed_in": "r²SCAN+rVV10", "starting_structure": "a calculated one from the Alexandria database"}, "ground_state": {"method": "r²SCAN+rVV10", "program": "our DFT code", "energy_above_hull_meV_per_atom": 55, "magnetic_order": "none"}, "run_times": {"this_property": ["Our DFT code, r²SCAN+rVV10 single point with Bader charges (13 atoms, 324 k-points): 16 s on 16 vCPUs (AMD EPYC)."]}}